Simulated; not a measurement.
{"formula": "Zn5SeS4", "space_group": "P3m1", "property": "Bader charges", "method": {"name": "r²SCAN, with Bader's analysis of the density", "program": "our DFT code", "known_error": "In our tests on over 100 crystals, our DFT code's and VASP's mean charges of an element differed by 0.01 e in the median, and by about 0.3 e at most, in perchlorates, where our DFT code's match a calculation with all the electrons."}, "notes": ["Sites are numbered by element in the order of the structure's list, and are given only where an element's atoms differ by 0.05 e or more.", "A Bader charge is not an oxidation state: in a salt it's usually smaller, and in an alloy it also counts how the atoms share the space.", "Our own script averages the atoms' charges, and gives any maximum of the density on a bond between two like atoms of a non-metal or metalloid to those atoms.", "The remaining notes are on the crystal's structure and ground state.", "The gap in r²SCAN is typically 20 to 30% too narrow, by our tests."], "caution": "The crystal's structure or ground state is in some doubt; see the notes after the results.", "values": {"mean_charges_e": {"Zn": 0.94, "Se": -0.84, "S": -0.97}, "charges_of_unlike_sites_e": {"Zn1": 0.94, "Zn2": 0.97, "Zn3": 0.97, "Zn4": 0.97, "Zn5": 0.94, "Zn6": 0.97, "Zn7": 0.97, "Zn8": 0.97, "Zn9": 0.86, "Zn10": 0.86}, "mean_basin_volumes_Å3": {"Zn": 13.4, "Se": 29.1, "S": 26.5}}, "structure": {"cell": {"a": 3.845, "c": 31.56}, "sites": [["Zn", "1a", 0, 0, 0], ["Zn", "1a", 0, 0, 0.1965], ["Zn", "1a", 0, 0, 0.3933], ["Zn", "1a", 0, 0, 0.59], ["Zn", "1a", 0, 0, 0.7951], ["Zn", "1b", "1/3", "2/3", 0.0982], ["Zn", "1b", "1/3", "2/3", 0.2949], ["Zn", "1b", "1/3", "2/3", 0.4916], ["Zn", "1b", "1/3", "2/3", 0.688], ["Zn", "1b", "1/3", "2/3", 0.8929], ["Se", "1a", 0, 0, 0.7173], ["Se", "1a", 0, 0, 0.9222], ["S", "1a", 0, 0, 0.1224], ["S", "1a", 0, 0, 0.3191], ["S", "1a", 0, 0, 0.5158], ["S", "1b", "1/3", "2/3", 0.024], ["S", "1b", "1/3", "2/3", 0.2208], ["S", "1b", "1/3", "2/3", 0.4175], ["S", "1b", "1/3", "2/3", 0.6142], ["S", "1b", "1/3", "2/3", 0.8191]], "relaxed_in": "r²SCAN", "starting_structure": "a calculated one from the Alexandria database"}, "ground_state": {"method": "r²SCAN", "program": "our DFT code", "energy_above_hull_meV_per_atom": 11, "magnetic_order": "none"}, "notes_on_the_results": {"notes": ["The remaining notes are on the crystal's structure and ground state.", "Another structure of this formula, one from the Materials Project in space group I-4m2, lies 5 meV per atom below the crystal."]}, "run_times": {"this_property": ["Our DFT code, r²SCAN single point with Bader charges (20 atoms, 144 k-points): 38 s on 4 vCPUs (AMD EPYC)."]}}